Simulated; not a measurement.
{"formula": "MnTi2Se2S2", "space_group": "C2/m", "property": "band gap", "method": {"name": "HSE06, without phonons or spin–orbit coupling", "program": "dft", "known_error": "In our tests on 44 magnetic insulators of 3d metals, HSE06 missed the measured gap, mostly an edge of absorption, by 0.7 eV on average, and was usually too wide."}, "notes": ["The least direct gap is taken within one spin.", "HSE06's band edges were sought on its k-mesh, at points where the ground state's bands lie at or near their edges, and where its own levels pointed to a narrower gap. So a place that symmetry doesn't fix is usually taken from those bands, and is only rough.", "HSE06 can hold up moments and open a false gap in a compound that is really a metal, as many with one d electron or a mixed valence are.", "Coordinates of k are in the reciprocal axes of the conventional cell.", "The remaining notes are on the crystal's structure and ground state.", "Without a U, r²SCAN can turn an insulating sulfide or selenide with moments into a metal, as r²SCAN did GaV₄S₈ in our tests, though most such metals had no gap in HSE06 either.", "r²SCAN can give a metal moments that are too large, or that the real one lacks, and can choose the wrong order."], "caution": "Some of these results are doubtful; see the notes after them.", "structure": {"cell": {"a": 13.487, "b": 3.584, "c": 6.246, "beta": 116.02}, "sites": [["Mn", "2a", 0, 0, 0], ["Ti", "4i", 0.2561, 0, 0.2149], ["Se", "4i", 0.3658, 0, 0.6952], ["S", "4i", 0.1254, 0, 0.7993]], "relaxed_in": "r²SCAN", "starting_structure": "a calculated one from the Open Quantum Materials Database"}, "values": {"band_gap_eV": 0.53, "gap_type": "indirect", "valence_top_at": "near k = (1.18, 0.04, −0.2)", "conduction_bottom_at": "zone-boundary point k = (1, 0, 0)", "least_direct_gap_eV": 0.63, "least_direct_gap_at": "near k = (0.84, 0, 0.13)"}, "ground_state": {"method": "r²SCAN", "program": "dft", "energy_above_hull_meV_per_atom": 8, "band_gap_eV": 0.0, "magnetic_order": "ferrimagnetic", "kind_of_order_is_decided_in_this_method": false}, "notes_on_the_results": {"notes": ["At their nearest, the two edges' k-points lie 0.21 Å⁻¹ apart.", "Both edges belong to the minority spin.", "HSE06's state is the lower of two that were found with the d or f orbitals filled differently, by 1 meV per atom.", "The structure was relaxed as a metal's, since r²SCAN leaves it no gap.", "The remaining notes are on the crystal's structure and ground state.", "The magnetic order is undecided, since the lowest states are too close to rank with confidence."]}, "run_times": {"this_property": ["HSE06 single point with band energies, 3 runs (7 atoms, 135 k-points, bands at 14 k-points, spin-polarised): 79 to 80 s each on 16 vCPUs (AMD EPYC), summing to 4.0 min.", "PBEsol+U single point, 2 runs (7 atoms, 16 k-points, spin-polarised): 6 to 7 s each on 4 vCPUs (AMD EPYC).", "PBEsol+U search for the lowest filling of the orbitals (7 atoms, 16 k-points, spin-polarised, light settings): 44 s on 4 vCPUs (AMD EPYC).", "Together these used 68 vCPU-minutes."]}}